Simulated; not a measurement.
{"title": "Ru dissolved in Ag", "series": ["Guests in Ag, on the host's site", "Ru in elemental metals, on the host's site"], "method": "Plane-wave PAW DFT in our DFT code, in a neutral periodic cell of the ideal crystal, of fixed size, at 0 K, with no zero-point energy or spin–orbit coupling. The learned potential PET-MAD-S 1.6 proposed starting structures, and gives none of the values. r²SCAN relaxed them with quicker settings: a 2×2×2 k-mesh, a smearing of 0.2 eV, coarser grids, larger cores for a host's late metals, and plane waves that fade out around 390 eV. r²SCAN's energies are single points at those structures, on a 6×6×6 mesh (interpolated from a coarser one) with that cutoff at 450 eV and a search for lower electronic and magnetic states, and are extrapolated from a smearing of 0.1 eV to none. PBEsol, RPBE and optB86b-vdW gave single points on the coarse mesh, with spin only where r²SCAN has moments and with those structures stretched to each one's own lattice, and take r²SCAN's correction for the mesh.", "definitions": "A solution energy is that of putting one guest atom in the crystal, and is positive where that costs energy. The guest comes from hexagonal close-packed Ru. A removed host atom joins the host. A relaxation volume is by how much the defect would swell a free crystal, from the cell's pressure. The strain energy is roughly what that swelling would take off the solution energy, and hasn't been taken off. A route's highest saddle includes the making of any vacancy, and so is its activation energy in equilibrium, along its easiest direction. Routes and sites that aren't listed aren't compared, and may be lower.", "known_errors": "These solution energies haven't been checked against measurements. In metals, solutes' activation energies by vacancies were on average 6% off the measured ones, and their differences 74%. That misses our mark for the differences. In tests, a final mesh 1.6 times as dense moved 9 solution energies by 0.03 eV on average (0.9% of their size, and 0.06 eV at most). Cells of twice the size moved 15 solution energies by 0.05 eV on average (1.4% of their size, and 0.19 eV at most). VASP in our DFT code's place moved 9 solution energies by 0.01 eV on average (0.3% of their size, and 0.03 eV at most).", "host": {"name": "Ag", "structure": "face-centred cubic", "space_group": "Fm-3m (225)", "r²SCAN lattice constants, Å": [4.105, 4.105, 4.105], "r²SCAN bulk modulus, GPa": 104, "supercell": "108 sites, at least 12.31 Å from their images"}, "sites": {"on the Ag site": {"solution energy, eV": {"r²SCAN": 1.9, "PBEsol": 1.91, "RPBE": 2.0, "optB86b-vdW": 1.94}, "agreement": "r²SCAN, PBEsol, RPBE and optB86b-vdW put it from 1.90 to 2.00 eV, a spread of 5% of r²SCAN's value.", "in r²SCAN": {"guest's nearest atoms' distances, Å": {"Ag": [2.88, 2.88, 2.88, 2.88, 2.88, 2.88, 2.88, 2.88, 2.88, 2.88, 2.88, 2.88]}, "guest's Bader charge, e": 0.06, "guest's Bader volume, Å³": 17.7, "guest's moment, μB": 1.64, "relaxation volume, Å³": -2.9, "guest's moment in the other methods, μB": {"PBEsol": 0.0, "RPBE": 1.35, "optB86b-vdW": 0.0}, "those distances in the perfect crystal, Å": {"Ag": [2.9, 2.9, 2.9, 2.9, 2.9, 2.9, 2.9, 2.9, 2.9, 2.9, 2.9, 2.9]}, "guest's distance from the site, Å": 0.0, "largest move of a host atom, Å": 0.02, "strain energy of the fixed cell, eV": 0.0, "atoms around the guest (x y z from it, Å)": "Ag -2.04 0.00 -2.04; Ag -2.04 2.04 0.00; Ag 0.00 2.04 -2.04; Ag -2.04 -2.04 0.00; Ag 0.00 -2.04 -2.04; Ag 2.04 0.00 -2.04; Ag -2.04 0.00 2.04; Ag 2.04 2.04 0.00; Ag 0.00 2.04 2.04; Ag 2.04 -2.04 0.00; Ag 0.00 -2.04 2.04; Ag 2.04 0.00 2.04"}}}, "compared": {"each route's highest saddle over the guest on its lowest site, eV": {"by vacancies": {"r²SCAN": 1.91, "PBEsol": 2.35, "RPBE": 1.72, "optB86b-vdW": 2.22}}}, "run_times": ["r²SCAN relaxation of the perfect supercell, in our DFT code (108 atoms): 87 s on 16 vCPUs (AMD EPYC).", "r²SCAN single points at the full cutoff, on the fine mesh with a search for lower electronic states, and on the coarse mesh, in our DFT code, 2 runs (108 atoms): 44 s each on one H100.", "single points in PBEsol, RPBE, optB86b-vdW, in our DFT code, 2 runs (108 atoms): 12 to 36 s each on one H100.", "relaxations of a reference crystal or molecule in each functional, in our DFT code, 4 runs (1 to 2 atoms): 6 to 16 s each on 8 vCPUs (AMD EPYC, Intel Xeon).", "a search for single sites' forms with the learned potential PET-MAD-S 1.6, which only proposes structures (108 atoms): 315 s on 4 vCPUs (AMD EPYC).", "r²SCAN relaxations of one site, in our DFT code (108 atoms): 513 s on 8 vCPUs (AMD EPYC 9755)."]}